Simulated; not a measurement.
{"material": "CdSe/InP₀.₆₈₇₅Sb₀.₃₁₂₅ on InAs₀.₉₃₇₅Sb₀.₀₆₂₅(110)", "family": "junctions between semiconductors of different families", "design": {"substrate": "InAs0.9375Sb0.0625", "face": "110", "first": "CdSe", "second": "InP0.6875Sb0.3125"}, "junction": "CdSe/InP₀.₆₈₇₅Sb₀.₃₁₂₅ on InAs₀.₉₃₇₅Sb₀.₀₆₂₅(110)", "substrate": "InAs0.9375Sb0.0625", "face": "110", "method": "VASP 6.6.1. Each layer is strained to the substrate's lattice and relaxed in r²SCAN+rVV10. Its band edges are HSE06's, plus the shift that spin–orbit coupling gives the valence edge in r²SCAN. A superlattice of the two, relaxed in r²SCAN, lines them up. An alloy's conduction edge is the centre of its lowest unfolded valley. In the second layer, high levels have a lower weight in that centre, which falls to nothing between 1.2 and 1.6 eV above the mean energy of the lower half of the valley's weight. In the second layer, the small cell gives only each valley's mean over its equivalent points, which is split as the same strain splits it in the parent crystals, by their HSE06 runs. A parent with no gap, or with no run under this sign of strain, takes a similar crystal's splitting. An alloy's valence edge comes from the centre of its cell's three top levels, split again by the standard three-band formula, with its parents' calculated splitting under this strain and the cell's own strength of spin–orbit coupling.", "check_against_measurements": {"summary": "Against 14 measured junctions between families, the barrier for holes missed by 0.38 eV on average and by up to 0.75. Ten have germanium or its tin alloy as one side, six of them from one laboratory, and all ten steps came out too large in size. Only two join a III–V to a II–VI, and both came out about 0.2 eV too small. The other two, with silicon and copper chloride, came out 0.6 eV too small, and silicon-rich layers were left out of these rules after that was seen. Ten were measured on (001), where the offset depends on the interface's make-up, and all were calculated on (110). Barriers for electrons missed by 0.34 on average, their changes were no better than predicting none, and the gaps weren't scored.", "properties": {"barrier for holes": {"bar": "missed, with values 0.38 eV off on average against a bar of 0.34, though its error in a change is 0.17 where predicting no change has 0.49", "least_change_taken_as_resolved": "0.65 eV"}}, "failed": {"barrier for electrons": "an error in a change of 0.34 eV, against a bar of 0.17 and 0.33 for predicting no change"}}, "limits": "The atoms are at rest and the interfaces abrupt. Each layer is taken as coherent and uniform, whether or not it could be grown so. This method's gaps are mostly too small, by up to about 0.3 eV in cubic III–V compounds, 0.5 in cubic II–VI ones and 0.9 in ZnO, so it can close a narrow gap that is really open. Real interfaces between families mix and dope each other, which is left out. Against the centre of the top levels in cells of 256 atoms, in r²SCAN without spin–orbit coupling, an alloy's valence edge was mostly within 0.04 eV, but up to 0.12 too low in alloys of very unlike anions, whose highest, partly localised level lay up to 0.18 above it. The small cell also mixes the valleys, so the conduction edge can lie 0.3 eV or more above the cell's lowest level, and is then uncertain by about 0.1. The check against measurements was made without the lower weight of high levels or the parents' splitting of the valleys, so it doesn't test those steps.", "definition": "A barrier is the step in energy that a carrier meets in passing from the first layer into the second, as the mean of the superlattice's two interfaces. For electrons it is the second layer's conduction edge less the first's, and for holes the first layer's valence edge less the second's.", "barriers_eV": {"HSE06": {"electrons": 0.104, "holes": -0.964}, "HSE06 with spin–orbit coupling": {"electrons": 0.104, "holes": -0.957}}, "alignment_as_calculated": "of type II, with electrons in the first layer and holes in the second, whose edges lie 0.43 eV apart (within the method's error of touching), though its smaller barrier is near enough to zero for the method's error to change the type", "first_layer": {"material": "CdSe", "cell": "four atoms", "unstrained_a_by_Vegards_law_A": 6.115, "mean_strain_in_plane_percent": -0.02, "strain_along_growth_axis_percent": 0.01, "mean_tensile_stress_in_plane_GPa": -0.0, "mean_bond_lengths_A": {"Cd–Se": 2.648}, "band_gap_eV": {"HSE06": 1.504, "HSE06 with spin–orbit coupling": 1.388}, "HSE06_valleys_above_conduction_edge_eV": {"Γ": [-0.0], "L": [1.85, 1.85, 1.85, 1.85], "X": [2.47, 2.47, 2.47], "Δ": [2.58, 2.58, 2.58]}, "r2SCAN_splitting_of_top_two_valence_bands_eV": 0.001, "structure_before_relaxing": {"cell_A": [[4.323, 0.0, 0.0], [0.0, 6.114, 0.0], [0.0, 0.0, 4.324]], "symbols": ["Cd", "Se", "Cd", "Se"], "positions_A": [[0.0, 0.0, 1.081], [0.0, 1.528, 3.243], [2.162, 3.057, 3.243], [2.162, 4.586, 1.081]]}, "structure_after_relaxing": {"cell_A": [[4.323, 0.0, 0.0], [0.0, 6.114, 0.0], [0.0, 0.0, 4.324]], "symbols": ["Cd", "Se", "Cd", "Se"], "positions_A": [[0.0, 0.0, 1.081], [0.0, 1.528, 3.243], [2.162, 3.057, 3.243], [2.162, 4.586, 1.081]]}}, "second_layer": {"material": "InP0.6875Sb0.3125", "cell": "one special quasirandom structure of 32 atoms", "unstrained_a_by_Vegards_law_A": 6.086, "mean_strain_in_plane_percent": 0.46, "strain_along_growth_axis_percent": -0.35, "mean_tensile_stress_in_plane_GPa": 0.7, "mean_bond_lengths_A": {"In–P": 2.583, "In–Sb": 2.778}, "band_gap_eV": {"HSE06": 0.644, "HSE06 with spin–orbit coupling": 0.534}, "HSE06_valleys_above_conduction_edge_eV": {"Γ": [0.0], "L": [0.82, 0.82, 0.89, 0.89], "X": [1.27, 1.27, 1.28], "Δ": [1.3, 1.3, 1.32]}, "splitting_of_top_two_valence_bands_from_its_parents_under_this_strain_eV": 0.034, "small_cells_own_highest_level_above_the_valence_edge_eV": 0.069, "structure_before_relaxing": {"cell_A": [[8.646, 0.0, 0.0], [0.0, 12.228, 0.0], [0.0, 0.0, 8.583]], "symbols": ["In", "P", "In", "P", "In", "Sb", "In", "P", "In", "P", "In", "P", "In", "P", "In", "Sb", "In", "P", "In", "P", "In", "P", "In", "P", "In", "P", "In", "Sb", "In", "Sb", "In", "Sb"], "positions_A": [[0.0, 0.0, 1.073], [0.0, 1.528, 3.219], [2.162, 3.057, 3.219], [2.162, 4.586, 1.073], [0.0, 0.0, 5.365], [0.0, 1.528, 7.51], [2.162, 3.057, 7.51], [2.162, 4.586, 5.365], [0.0, 6.114, 1.073], [0.0, 7.642, 3.219], [2.162, 9.171, 3.219], [2.162, 10.7, 1.073], [0.0, 6.114, 5.365], [0.0, 7.642, 7.51], [2.162, 9.171, 7.51], [2.162, 10.7, 5.365], [4.323, 0.0, 1.073], [4.323, 1.528, 3.219], [6.485, 3.057, 3.219], [6.485, 4.586, 1.073], [4.323, 0.0, 5.365], [4.323, 1.528, 7.51], [6.485, 3.057, 7.51], [6.485, 4.586, 5.365], [4.323, 6.114, 1.073], [4.323, 7.642, 3.219], [6.485, 9.171, 3.219], [6.485, 10.7, 1.073], [4.323, 6.114, 5.365], [4.323, 7.642, 7.51], [6.485, 9.171, 7.51], [6.485, 10.7, 5.365]]}, "structure_after_relaxing": {"cell_A": [[8.646, 0.0, 0.0], [0.0, 12.228, 0.0], [0.0, 0.0, 8.577]], "symbols": ["In", "P", "In", "P", "In", "Sb", "In", "P", "In", "P", "In", "P", "In", "P", "In", "Sb", "In", "P", "In", "P", "In", "P", "In", "P", "In", "P", "In", "Sb", "In", "Sb", "In", "Sb"], "positions_A": [[0.132, 0.012, 1.233], [0.019, 1.675, 3.163], [2.154, 3.101, 3.21], [2.159, 4.589, 1.111], [-0.007, 0.157, 5.176], [0.008, 1.619, 7.529], [2.265, 3.23, 7.504], [2.16, 4.584, 5.316], [0.004, 6.035, 1.083], [0.025, 7.522, 3.198], [2.176, 9.015, 3.115], [2.174, 10.699, 1.146], [0.024, 6.06, 5.352], [0.052, 7.512, 7.528], [2.027, 9.18, 7.652], [2.167, 10.708, 5.329], [4.201, 0.118, 1.081], [4.302, 1.65, 3.193], [6.491, 3.076, 3.191], [6.487, 4.593, 1.112], [4.312, 0.255, 5.371], [4.293, 1.661, 7.542], [6.361, 3.202, 7.523], [6.486, 4.587, 5.318], [4.322, 5.962, 1.195], [4.289, 7.519, 3.19], [6.463, 8.875, 3.208], [6.477, 10.7, 1.124], [4.305, 5.988, 5.222], [4.306, 7.563, 7.515], [6.659, 9.041, 7.502], [6.465, 10.702, 5.3]]}}, "superlattice_before_relaxing": {"cell_A": [[8.646, 0.0, 0.0], [0.0, 12.228, 0.0], [0.0, 0.0, 34.452]], "symbols": ["Cd", "Se", "Cd", "Se", "Cd", "Se", "Cd", "Se", "Cd", "Se", "Cd", "Se", "Cd", "Se", "Cd", "Se", "Cd", "Se", "Cd", "Se", "Cd", "Se", "Cd", "Se", "Cd", "Se", "Cd", "Se", "Cd", "Se", "Cd", "Se", "Cd", "Se", "Cd", "Se", "Cd", "Se", "Cd", "Se", "Cd", "Se", "Cd", "Se", "Cd", "Se", "Cd", "Se", "Cd", "Se", "Cd", "Se", "Cd", "Se", "Cd", "Se", "Cd", "Se", "Cd", "Se", "Cd", "Se", "Cd", "Se", "In", "P", "In", "P", "In", "Sb", "In", "P", "In", "P", "In", "P", "In", "P", "In", "Sb", "In", "P", "In", "P", "In", "P", "In", "P", "In", "P", "In", "Sb", "In", "Sb", "In", "Sb", "In", "P", "In", "P", "In", "Sb", "In", "P", "In", "P", "In", "P", "In", "P", "In", "Sb", "In", "P", "In", "P", "In", "P", "In", "P", "In", "P", "In", "Sb", "In", "Sb", "In", "Sb"], "positions_A": [[8.646, 0.0, 1.081], [8.646, 1.528, 3.243], [2.162, 3.057, 3.243], [2.162, 4.586, 1.081], [8.646, 0.0, 5.405], [8.646, 1.528, 7.568], [2.162, 3.057, 7.568], [2.162, 4.586, 5.405], [8.646, 0.0, 9.73], [8.646, 1.528, 11.892], [2.162, 3.057, 11.892], [2.162, 4.586, 9.73], [8.646, 0.0, 14.054], [8.646, 1.528, 16.216], [2.162, 3.057, 16.216], [2.162, 4.586, 14.054], [8.646, 6.114, 1.081], [8.646, 7.642, 3.243], [2.162, 9.171, 3.243], [2.162, 10.7, 1.081], [8.646, 6.114, 5.405], [8.646, 7.642, 7.568], [2.162, 9.171, 7.568], [2.162, 10.7, 5.405], [8.646, 6.114, 9.73], [8.646, 7.642, 11.892], [2.162, 9.171, 11.892], [2.162, 10.7, 9.73], [8.646, 6.114, 14.054], [8.646, 7.642, 16.216], [2.162, 9.171, 16.216], [2.162, 10.7, 14.054], [4.323, 0.0, 1.081], [4.323, 1.528, 3.243], [6.485, 3.057, 3.243], [6.485, 4.586, 1.081], [4.323, 0.0, 5.405], [4.323, 1.528, 7.568], [6.485, 3.057, 7.568], [6.485, 4.586, 5.405], [4.323, 0.0, 9.73], [4.323, 1.528, 11.892], [6.485, 3.057, 11.892], [6.485, 4.586, 9.73], [4.323, 0.0, 14.054], [4.323, 1.528, 16.216], [6.485, 3.057, 16.216], [6.485, 4.586, 14.054], [4.323, 6.114, 1.081], [4.323, 7.642, 3.243], [6.485, 9.171, 3.243], [6.485, 10.7, 1.081], [4.323, 6.114, 5.405], [4.323, 7.642, 7.568], [6.485, 9.171, 7.568], [6.485, 10.7, 5.405], [4.323, 6.114, 9.73], [4.323, 7.642, 11.892], [6.485, 9.171, 11.892], [6.485, 10.7, 9.73], [4.323, 6.114, 14.054], [4.323, 7.642, 16.216], [6.485, 9.171, 16.216], [6.485, 10.7, 14.054], [0.132, 0.012, 18.53], [0.019, 1.675, 20.461], [2.154, 3.101, 20.508], [2.159, 4.589, 18.408], [8.639, 0.157, 22.473], [0.008, 1.619, 24.827], [2.265, 3.23, 24.801], [2.16, 4.584, 22.613], [0.004, 6.035, 18.381], [0.025, 7.522, 20.496], [2.176, 9.015, 20.412], [2.174, 10.699, 18.444], [0.024, 6.06, 22.649], [0.052, 7.512, 24.826], [2.027, 9.18, 24.95], [2.167, 10.708, 22.627], [4.201, 0.118, 18.379], [4.302, 1.65, 20.491], [6.491, 3.076, 20.489], [6.487, 4.593, 18.409], [4.312, 0.255, 22.669], [4.293, 1.661, 24.839], [6.361, 3.202, 24.821], [6.486, 4.587, 22.616], [4.322, 5.962, 18.493], [4.289, 7.519, 20.488], [6.463, 8.875, 20.505], [6.477, 10.7, 18.422], [4.305, 5.988, 22.519], [4.306, 7.563, 24.812], [6.659, 9.041, 24.8], [6.465, 10.702, 22.598], [0.132, 0.012, 27.107], [0.019, 1.675, 29.038], [2.154, 3.101, 29.085], [2.159, 4.589, 26.985], [8.639, 0.157, 31.05], [0.008, 1.619, 33.404], [2.265, 3.23, 33.378], [2.16, 4.584, 31.19], [0.004, 6.035, 26.958], [0.025, 7.522, 29.073], [2.176, 9.015, 28.989], [2.174, 10.699, 27.021], [0.024, 6.06, 31.226], [0.052, 7.512, 33.403], [2.027, 9.18, 33.527], [2.167, 10.708, 31.204], [4.201, 0.118, 26.956], [4.302, 1.65, 29.068], [6.491, 3.076, 29.066], [6.487, 4.593, 26.986], [4.312, 0.255, 31.246], [4.293, 1.661, 33.416], [6.361, 3.202, 33.398], [6.486, 4.587, 31.193], [4.322, 5.962, 27.07], [4.289, 7.519, 29.065], [6.463, 8.875, 29.082], [6.477, 10.7, 26.999], [4.305, 5.988, 31.096], [4.306, 7.563, 33.389], [6.659, 9.041, 33.377], [6.465, 10.702, 31.175]]}, "superlattice_after_relaxing": {"cell_A": [[8.646, 0.0, 0.0], [0.0, 12.228, 0.0], [0.0, 0.0, 34.452]], "symbols": ["Cd", "Se", "Cd", "Se", "Cd", "Se", "Cd", "Se", "Cd", "Se", "Cd", "Se", "Cd", "Se", "Cd", "Se", "Cd", "Se", "Cd", "Se", "Cd", "Se", "Cd", "Se", "Cd", "Se", "Cd", "Se", "Cd", "Se", "Cd", "Se", "Cd", "Se", "Cd", "Se", "Cd", "Se", "Cd", "Se", "Cd", "Se", "Cd", "Se", "Cd", "Se", "Cd", "Se", "Cd", "Se", "Cd", "Se", "Cd", "Se", "Cd", "Se", "Cd", "Se", "Cd", "Se", "Cd", "Se", "Cd", "Se", "In", "P", "In", "P", "In", "Sb", "In", "P", "In", "P", "In", "P", "In", "P", "In", "Sb", "In", "P", "In", "P", "In", "P", "In", "P", "In", "P", "In", "Sb", "In", "Sb", "In", "Sb", "In", "P", "In", "P", "In", "Sb", "In", "P", "In", "P", "In", "P", "In", "P", "In", "Sb", "In", "P", "In", "P", "In", "P", "In", "P", "In", "P", "In", "Sb", "In", "Sb", "In", "Sb"], "positions_A": [[8.651, -0.078, 1.154], [8.648, 1.396, 3.352], [2.164, 2.905, 3.248], [2.136, 4.505, 1.115], [8.65, -0.121, 5.512], [8.647, 1.432, 7.64], [2.164, 2.952, 7.581], [2.157, 4.456, 5.403], [8.651, -0.113, 9.786], [8.641, 1.421, 11.937], [2.165, 2.926, 11.907], [2.16, 4.467, 9.754], [8.653, -0.103, 14.101], [8.676, 1.514, 16.223], [2.164, 3.134, 16.374], [2.16, 4.453, 14.065], [8.649, 6.13, 0.939], [8.652, 7.534, 3.217], [2.161, 9.072, 3.283], [2.203, 10.643, 1.12], [8.648, 6.0, 5.385], [8.651, 7.509, 7.572], [2.16, 9.054, 7.603], [2.167, 10.591, 5.448], [8.65, 6.004, 9.757], [8.647, 7.53, 11.929], [2.162, 9.064, 11.931], [2.165, 10.587, 9.765], [8.66, 5.989, 14.09], [8.708, 7.545, 16.268], [2.164, 9.261, 16.382], [2.168, 10.6, 14.091], [4.324, 0.102, 0.819], [4.324, 1.383, 3.184], [6.485, 2.908, 3.244], [6.511, 4.508, 1.106], [4.321, -0.094, 5.389], [4.322, 1.417, 7.573], [6.482, 2.953, 7.59], [6.489, 4.457, 5.406], [4.32, -0.095, 9.757], [4.331, 1.41, 11.942], [6.484, 2.956, 11.942], [6.488, 4.469, 9.766], [4.318, -0.077, 14.149], [4.297, 1.505, 16.307], [6.487, 3.074, 16.411], [6.492, 4.465, 14.12], [4.323, 5.994, 1.266], [4.319, 7.547, 3.391], [6.487, 9.052, 3.309], [6.446, 10.653, 1.172], [4.321, 5.969, 5.511], [4.32, 7.523, 7.64], [6.488, 9.037, 7.575], [6.481, 10.6, 5.445], [4.322, 5.988, 9.791], [4.326, 7.537, 11.933], [6.487, 9.061, 11.837], [6.483, 10.602, 9.706], [4.316, 5.965, 14.056], [4.263, 7.547, 16.206], [6.487, 9.022, 16.082], [6.48, 10.615, 13.975], [0.106, 0.078, 18.466], [0.014, 1.79, 20.367], [2.161, 3.216, 20.505], [2.163, 4.661, 18.396], [8.636, 0.264, 22.386], [0.006, 1.717, 24.759], [2.26, 3.339, 24.782], [2.161, 4.703, 22.603], [0.003, 6.045, 18.489], [0.021, 7.637, 20.503], [2.167, 9.12, 20.371], [2.164, 10.791, 18.415], [0.021, 6.178, 22.646], [0.046, 7.635, 24.808], [2.024, 9.293, 24.921], [2.162, 10.812, 22.594], [4.224, 0.075, 18.58], [4.308, 1.763, 20.528], [6.482, 3.204, 20.493], [6.483, 4.665, 18.393], [4.314, 0.351, 22.685], [4.294, 1.777, 24.825], [6.365, 3.313, 24.795], [6.483, 4.709, 22.608], [4.32, 6.044, 18.404], [4.296, 7.634, 20.385], [6.473, 9.011, 20.409], [6.484, 10.729, 18.242], [4.305, 6.116, 22.447], [4.306, 7.681, 24.759], [6.656, 9.17, 24.781], [6.465, 10.8, 22.548], [0.129, 0.124, 27.059], [0.024, 1.773, 29.007], [2.149, 3.224, 29.055], [2.155, 4.708, 26.956], [8.641, 0.267, 31.034], [-0.009, 1.631, 33.438], [2.256, 3.199, 33.236], [2.151, 4.708, 31.166], [-0.0, 6.155, 26.929], [0.028, 7.641, 29.033], [2.179, 9.132, 28.966], [2.172, 10.81, 26.99], [0.008, 6.191, 31.182], [-0.004, 7.623, 33.341], [2.052, 9.12, 33.397], [2.17, 10.812, 31.186], [4.197, 0.225, 26.918], [4.298, 1.769, 29.006], [6.495, 3.179, 29.01], [6.488, 4.709, 26.948], [4.321, 0.347, 31.146], [4.329, 1.73, 33.299], [6.39, 3.223, 33.21], [6.489, 4.71, 31.114], [4.322, 6.082, 27.028], [4.287, 7.624, 29.044], [6.462, 8.986, 29.113], [6.472, 10.804, 27.008], [4.309, 6.116, 31.099], [4.336, 7.563, 33.47], [6.605, 9.148, 33.452], [6.471, 10.802, 31.229]]}, "run_times": ["r²SCAN+rVV10 relaxation of a strained layer in VASP, 2 runs (4 to 32 atoms): 66 to 1,817 s each on 16 vCPUs (AMD EPYC).", "r²SCAN and HSE06 levels of a strained layer in VASP, 2 runs (4 to 32 atoms): 170 to 1,954 s each on 16 vCPUs (AMD EPYC, Intel Xeon).", "r²SCAN levels of a strained layer, without and with spin–orbit coupling, in VASP, 2 runs (4 to 32 atoms): 55 to 528 s each on 16 vCPUs (AMD EPYC, Intel Xeon).", "r²SCAN relaxation of the superlattice in VASP (128 atoms): 4,722 s on 60 vCPUs (AMD EPYC)."]}